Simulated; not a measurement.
{"formula": "BaSr2RuO6", "space_group": "P2_1/c", "property": "Mössbauer parameters", "of": {"nucleus": "99Ru"}, "method": {"name": "r²SCAN", "program": "dft", "known_error": "In our tests its isomer shifts missed 11 measured ones by 0.06 mm/s on average, of a range of 1.9."}, "notes": ["The parameters are for atoms at rest. Velocities are for the γ ray of 89.4 keV. The coupling is eQVzz, for the excited level's tabulated quadrupole moment Q of +231 mb (Stone, IAEA, INDC(NDS)-0833, 2021).", "The hyperfine field rests on the calculated magnetic order, leaves out its orbital and dipolar parts, which can be as large, and isn't given as a value. In our tests on two oxides, with parallel spins, it was 0.9 and 2.9 times the measured one.", "The isomer shift is against Ru metal, from the density at the nucleus by a straight line that is fitted to the measured shifts of 11 sites. Four of those are complex ions, which we calculated in salts of our own choice. We haven't compared this nucleus's calculated couplings with measured ones.", "The gradients are those of the magnetic state, whose order, uneven filling of the orbitals or slight distortion can give a site a gradient or an asymmetry that the structure's symmetry forbids.", "The gradient at Ru depends on how its open d shell is filled, which spin–orbit coupling, left out here, can change. In our tests on four salts of Fe with nearly degenerate d orbitals, the splittings were mostly 1.6 to 3 times too large.", "The remaining notes are on the crystal's structure and ground state.", "Without a U, r²SCAN can turn an insulating oxide or halide with moments into a metal.", "r²SCAN can give a metal moments that are too large, or that the real one lacks, and can choose the wrong order."], "caution": "The crystal's structure or ground state is in some doubt; see the notes after the results.", "values": {"sites": {"Ru": {"isomer_shift_mm_per_s": 0.3, "quadrupole_coupling_mm_per_s": -0.9, "Vzz_1e21_V_per_m2": -11.7, "asymmetry": 0.16, "Vzz_axis": "at 67° to its shortest bond (to O)", "contact_hyperfine_field_T": null}}}, "structure": {"cell": {"a": 5.837, "b": 6.291, "c": 10.181, "beta": 124.09}, "sites": [["Ba", "2a", 0, 0, 0], ["Sr", "4e", 0.2188, 0.0517, 0.7346], ["Ru", "2d", 0.5, 0, 0.5], ["O", "4e", 0.1851, 0.1616, 0.4607], ["O", "4e", 0.2669, 0.7488, 0.9145], ["O", "4e", 0.4078, 0.075, 0.293]], "relaxed_in": "r²SCAN", "starting_structure": "a calculated one from the Alexandria database"}, "ground_state": {"method": "r²SCAN", "program": "dft", "energy_above_hull_meV_per_atom": 97, "magnetic_order": "ferromagnetic", "kind_of_order_is_decided_in_this_method": false}, "notes_on_the_results": {"notes": ["At Ru the calculation gives a contact hyperfine field of −35.5 T, counted as positive along the crystal's net spin moment.", "By Löwdin's projections, Ru's d orbitals hold 5.87 electrons, and dxy + dx²−y² − (dxz + dyz)/2 − dz² is −0.23, with z along the axis of Vzz. These counts move charge from anions to cations, so they compare only between sites with like neighbours, and to about 0.03 electron. A positive imbalance makes Vzz more positive, but uneven p orbitals, which aren't counted, often outweigh it.", "The remaining notes are on the crystal's structure and ground state.", "The magnetic order is undecided, since the lowest states are too close to rank with confidence.", "The ground state leaves out spin–orbit coupling, which is strong on Ru, and can change or remove the moments, and with them the order and any gap."]}, "run_times": {"this_property": ["r²SCAN single point with electric field gradients, 2 runs (20 atoms, spin-polarised): 65 s (280 k-points) and 1.9 min (640 k-points) on 16 vCPUs (AMD EPYC).", "r²SCAN single point (20 atoms, 384 k-points, spin-polarised): 1.9 min on 16 vCPUs (AMD EPYC).", "Together these used 77 vCPU-minutes."]}}